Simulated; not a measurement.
{"film": "amorphous In–Ga–Zn oxide (In:Ga:Zn = 2:1:1)", "defect": "an oxygen vacancy", "method": "Plane-wave PAW DFT in VASP 6.6.1, with the potentials In_d, Ga_d_GW, Zn, O and H, at 450 eV, in a periodic amorphous cell of about 72 metal atoms, made self-consistent at the one k-point (¼, ¼, ¼). Each run begins with a rough one in PBEsol, which in a charged cell gives a BRMIX warning, as it starts from neutral atoms. Every run is a single point at a structure that r²SCAN relaxed in our DFT code, in a cell that a learned potential had quenched. A defect's structure is a minimum from a search about one site. It needn't be the lowest there, nor its charge the stable one. The cell has one defect for about 100 O, and a uniform background cancels any charge. Its O are matched to the perfect film's by the least movement, which also names any vacant site, and a distance from the defect is from the nearest of that site and its H. The O K edge is the absorption of X-rays by one O's 1s electron, in the dipole approximation, as the mean of three polarisations. The cell is made self-consistent, without spin, with a whole 1s electron or half of one taken from that O and from the cell, in the meta-GGA r²SCAN or LAK. With that density held, the empty levels are found at four special k-points. A line's energy is its level, plus the cost in total energy of the whole hole in the same functional, plus one constant for each method, which puts crystalline ZnO's highest peak at 537.6 eV, the median of seven published spectra, which span 1.1 eV. Lines are Gaussians, 1 eV wide at half height, and there are no vibrations or excitations of a second electron. Everything is for 528 to 548 eV. The edge is where the cross-section first reaches 0.25 Mb, the mean energy is weighted by it, and a peak is a maximum that stands out by 3% of the highest. An initial-state shift is the depth of r²SCAN's 1s level with no hole, less the mean in the perfect cell. For that, the levels of the half of the atoms that lie furthest from the defect are aligned with the perfect cell's. The O is the hydroxyl's, or at a vacancy the one within 4 Å whose level the vacancy changes most, up or down. It's compared with the O at the same site of the perfect film. A film's spectrum would be the mean over all its O. In, Ga and Zn count as bonded to O within 2.65, 2.35 and 2.5 Å, and to H within 2.45, 2.2 and 2.25, and H to O within 1.3.", "film's_making": "The film is modelled by 8 cubic, periodic and stoichiometric cells of 171 atoms, with no surface and no hydrogen of their own. A learned potential cooled each from a melt, at 10 K/ps from 1,900 to 700 K, at no pressure. r²SCAN relaxed the cells to zero pressure, though a cube keeps a shear stress of about 1 GPa, and aged them: it put a vacancy (neutral, and +2) or a proton at each O, or a hydride beside each metal atom, relaxed, undid that and relaxed again, and kept any form that was over 0.04 eV lower with no O–O or metal–metal bond. A wider search can still find lower ones. A sputtered or ALD film isn't made so, and its structure may differ.", "known_errors": "At three sites in r²SCAN with a whole hole, a 3×3×3 mesh in place of the four k-points changed the cross-section by 1% on average, and moved the edge and peaks by at most 0.1 eV, though a faint peak can come or go. No larger cell was tried, and no second code has repeated a spectrum.", "lab_check": "Six measured peaks of crystalline β-Ga₂O₃, In₂O₃ and Mg(OH)₂ were compared with our nearest ones. On the scale that we had fixed beforehand, from the highest peaks of ZnO and MgO, r²SCAN's with a whole hole were 1.0 eV off on average, or 30% of the peaks' spacing, which misses our bar of 15%. That matched different peaks of MgO, so after seeing the spectra we set the scale here on ZnO alone. On it the miss is 0.5 eV (15%) with a whole hole in either functional, which is no fresh test. Half a hole does as well on the oxides, but gives no separate first peak in the hydroxide. The heights weren't checked, and we found no measured spectrum of a film like these or of a defect.", "series": "O K edges: oxygen vacancies in amorphous In–Ga–Zn oxide (In:Ga:Zn = 2:1:1)", "cell": {"name": "cell 3, site 115", "atoms_with_no_defect": "In36 Ga18 Zn18 O99", "side_Å": 13.0, "film's_density_g/cm³": 6.1}, "charge": "0", "metals_about_the_vacant_site_in_the_perfect_film": "In3Zn", "atoms_within_4_Å_of_the_defect_or_described_below,_by_their_numbers_in_this_cell,_xyz_in_Å": "the vacant site: 0.00 0.00 0.00; Zn 58: -1.64 0.35 0.02; In 13: -0.48 -1.84 0.93; In 3: 0.58 -0.97 -1.80; O 164: -1.23 2.20 0.39; In 29: 0.78 2.21 1.01; O 103: 2.49 -0.88 -0.89; O 153: -2.13 -0.69 1.82; O 111: 0.30 -2.89 -0.68; O 89: 1.04 -1.74 2.29; O 156: -0.24 0.45 -3.05; O 92: 2.57 1.16 1.56; O 154: 1.18 2.84 -1.08; O 131: 0.22 1.41 3.00; O 87: -3.38 0.42 -0.87; In 20: -0.21 2.42 -2.55; Zn 54: -1.35 0.16 3.32; Zn 65: 1.99 0.18 3.23; In 0: 3.82 -0.07 0.44; O 150: -0.78 -2.29 -3.04; O 100: -2.07 -3.35 0.63", "about_this_form": ["In r²SCAN this form's highest filled level lies 0.3 to 0.7 eV under the conduction edge. "], "O": "atom 89", "is": "the most changed O within 4 Å", "neighbours_(and_how_many_O_each_metal_has)": "Zn at 1.95 Å (4 O), Zn at 2.01 Å (4 O), In at 2.04 Å (4 O), Zn at 2.34 Å (5 O)", "from_the_defect_Å": 3.06, "in_the_perfect_film": "Zn at 2.00 Å (4 O), Zn at 2.05 Å (4 O), In at 2.06 Å (5 O), Zn at 2.11 Å (4 O)", "moved_from_there_Å": 0.29, "initial-state_shift_in_r²SCAN_eV": 0.06, "of_which_the_change_from_the_perfect_film_eV": -0.44, "absorption_in_the_perfect_film": {"cross-section_in_Mb_at_every_0.5_eV_from_528_eV": {"r²SCAN, whole hole": "0.00 0.00 0.00 0.00 0.01 0.05 0.18 0.27 0.33 0.44 0.60 0.71 0.86 1.02 1.20 1.12 0.84 0.70 0.70 0.70 0.66 0.61 0.60 0.59 0.55 0.48 0.41 0.38 0.41 0.40 0.33 0.33 0.33 0.32 0.31 0.31 0.31 0.30 0.30 0.35 0.41", "r²SCAN, half a hole": "0.00 0.00 0.00 0.00 0.02 0.07 0.17 0.29 0.42 0.54 0.59 0.68 0.79 0.99 1.23 1.18 1.00 0.94 0.93 0.92 0.83 0.79 0.80 0.77 0.71 0.60 0.54 0.55 0.53 0.44 0.41 0.41 0.38 0.36 0.36 0.36 0.34 0.32 0.35 0.40 0.45", "LAK, whole hole": "0.00 0.00 0.00 0.00 0.01 0.09 0.22 0.27 0.32 0.45 0.61 0.73 0.86 1.01 1.16 1.04 0.78 0.69 0.70 0.68 0.63 0.56 0.56 0.56 0.53 0.46 0.40 0.37 0.39 0.38 0.33 0.31 0.32 0.31 0.30 0.30 0.30 0.29 0.30 0.34 0.40"}, "peaks_in_eV_(and_Mb)": {"r²SCAN, whole hole": "535.1 (1.22)", "r²SCAN, half a hole": "535.1 (1.25)", "LAK, whole hole": "535.1 (1.16)"}, "edge_eV": {"r²SCAN, whole hole": 531.35, "r²SCAN, half a hole": 531.33, "LAK, whole hole": 531.18}, "mean_energy_eV": {"r²SCAN, whole hole": 538.21, "r²SCAN, half a hole": 538.4, "LAK, whole hole": 538.15}}, "absorption_with_the_defect": {"cross-section_in_Mb_at_every_0.5_eV_from_528_eV": {"r²SCAN, whole hole": "0.00 0.00 0.00 0.00 0.00 0.04 0.16 0.32 0.42 0.52 0.60 0.72 0.91 1.11 1.05 0.83 0.68 0.64 0.66 0.69 0.66 0.59 0.53 0.53 0.58 0.57 0.47 0.45 0.46 0.41 0.35 0.32 0.30 0.30 0.29 0.29 0.31 0.33 0.36 0.40 0.41", "r²SCAN, half a hole": "0.00 0.00 0.00 0.00 0.03 0.08 0.19 0.36 0.51 0.58 0.63 0.74 0.95 1.11 1.06 0.91 0.83 0.82 0.86 0.87 0.81 0.72 0.66 0.71 0.76 0.68 0.61 0.61 0.55 0.48 0.42 0.36 0.35 0.35 0.33 0.35 0.37 0.38 0.42 0.44 0.45", "LAK, whole hole": "0.00 0.00 0.00 0.00 0.01 0.07 0.22 0.34 0.41 0.52 0.62 0.71 0.89 1.07 0.98 0.79 0.67 0.64 0.65 0.65 0.60 0.55 0.50 0.51 0.56 0.55 0.45 0.43 0.45 0.40 0.34 0.30 0.29 0.29 0.29 0.28 0.30 0.33 0.36 0.40 0.40"}, "peaks_in_eV_(and_Mb)": {"r²SCAN, whole hole": "534.6 (1.12), 537.5 (0.69), 540.2 (0.59)", "r²SCAN, half a hole": "534.6 (1.12), 537.3 (0.87), 539.9 (0.76)", "LAK, whole hole": "534.6 (1.08), 540.2 (0.57)"}, "edge_eV": {"r²SCAN, whole hole": 531.27, "r²SCAN, half a hole": 531.2, "LAK, whole hole": 531.08}, "mean_energy_eV": {"r²SCAN, whole hole": 538.32, "r²SCAN, half a hole": 538.43, "LAK, whole hole": 538.26}}, "change_from_the_perfect_film_eV": {"edge": {"r²SCAN, whole hole": -0.08, "r²SCAN, half a hole": -0.13, "LAK, whole hole": -0.1}, "mean energy": {"r²SCAN, whole hole": 0.11, "r²SCAN, half a hole": 0.02, "LAK, whole hole": 0.11}}, "run_times": ["r²SCAN ground state, with core levels and field gradients, in VASP, 2 runs (170 to 171 atoms): 493 to 623 s each on 16 vCPUs (Intel Xeon).", "r²SCAN single point with a core hole, and its absorption at that density, in VASP, 2 runs (170 to 171 atoms): 2,881 to 3,105 s each on 16 vCPUs (AMD EPYC).", "r²SCAN single point with half a core hole, and its absorption at that density, in VASP, 2 runs (170 to 171 atoms): 1,684 to 2,836 s each on 16 vCPUs (AMD EPYC, Intel Xeon).", "LAK single point with a core hole, and its absorption at that density, in VASP, 2 runs (170 to 171 atoms): 1,580 to 2,455 s each on 16 vCPUs (AMD EPYC).", "LAK ground state, with core levels and field gradients, in VASP, 2 runs (170 to 171 atoms): 535 to 622 s each on 16 vCPUs (AMD EPYC, Intel Xeon)."]}